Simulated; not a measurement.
{"formula": "Li2Pd3B", "space_group": "P4_332", "property": "electric field gradients and quadrupole couplings", "method": {"name": "r²SCAN", "program": "our DFT code", "known_error": "In our tests on 74 crystals, 83 quadrupole couplings of various elements lay typically 10% from the measured ones, and within 25% four times in five, though small ones can be far off."}, "notes": ["The gradients are for atoms at rest. Vzz is the tensor's principal value of largest size. A coupling is the size of eQVzz/h, for the isotope's tabulated quadrupole moment Q (Stone, IAEA, INDC(NDS)-0833, 2021).", "The gradient at Pd is what is left of large parts that cancel. In our repeats of gradients over 0.3 × 10²¹ V/m² that passed our other checks, our DFT code's and VASP's sizes differed by over a quarter at 3 of 36 sites of Pd and 12 of 55 of Pt."], "caution": "Some of these results are doubtful; see the notes after them.", "structure": {"cell": {"a": 6.772}, "sites": [["Li", "8c", 0.4454, 0.4454, 0.4454], ["Pd", "12d", 0.125, 0.6938, 0.5562], ["B", "4a", 0.125, 0.125, 0.125]], "relaxed_in": "r²SCAN", "starting_structure": "a measured one from the Crystallography Open Database"}, "values": {"sites": {"Li": {"Vzz_1e21_V_per_m2": -0.12, "asymmetry": 0.0, "isotope": "7Li", "quadrupole_coupling_size_MHz": 0.12, "highest_NQR_line_MHz": 0.06}, "Pd": {"Vzz_1e21_V_per_m2": -8.43, "asymmetry": 0.82, "isotope": "105Pd", "quadrupole_coupling_size_MHz": 134, "highest_NQR_line_MHz": 36.7}, "B": {"Vzz_1e21_V_per_m2": -0.63, "asymmetry": 0.0, "Vzz_axis": "along ⟨111⟩", "isotope": "11B", "quadrupole_coupling_size_MHz": 0.616, "highest_NQR_line_MHz": 0.308}}}, "ground_state": {"method": "r²SCAN", "program": "our DFT code", "energy_above_hull_meV_per_atom": 0, "magnetic_order": "none"}, "notes_on_the_results": {"notes": ["Among the atoms of B, Vzz lies along 4 different directions.", "By Löwdin's projections, B's p orbital along the axis of Vzz holds 0.94 electrons, and the two across it 0.83 each on average. These counts move charge from anions to cations, so they compare only between sites with like neighbours, and to about 0.03 electron. In our tests an imbalance of under 0.2 electron followed the gradient poorly.", "At Li and Pd, a coarser mesh of k-points may change the gradient by up to a quarter, or by 0.04 × 10²¹ V/m² where it is small.", "Where the asymmetry is near 1, Vzz's sign and axis say little."]}, "run_times": {"this_property": ["Our DFT code, r²SCAN single point with electric field gradients, 2 runs (24 atoms): 13 s (500 k-points) and 16 s (686 k-points) on 16 vCPUs (AMD EPYC).", "Our DFT code, r²SCAN single point (24 atoms, 500 k-points): 18 s on 16 vCPUs (AMD EPYC).", "Together these used 13 vCPU-minutes."]}}